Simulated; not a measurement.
{"formula": "NaTl3Mn2Cl8", "space_group": "P-3m1", "property": "effective masses", "method": {"name": "r²SCAN+U+rVV10 without spin–orbit coupling or phonons, as the bare bands' conductivity masses, averaged over each edge's carriers at 300 K", "program": "The DFT code and BoltzTraP2 26.3.1"}, "notes": ["A carrier's mass is the harmonic mean over directions.", "The distance to the next band is the least at one k-point, among the states within 0.1 eV of the edge.", "The masses are averaged over magnetic domains.", "Spin–orbit coupling on its heavy atoms can change the masses markedly.", "The moments are held in their order, which a real crystal may have lost at 300 K. Another order, even of nearly the same energy, can halve or double a heavy mass.", "These masses can depend strongly on the U, and with the same U two codes differed by a quarter in one of our tests. Real carriers in such a crystal may hop as small polarons, which are left out.", "The remaining notes are on the crystal's structure and ground state.", "In our tests on five chlorides and bromides, the gap in r²SCAN with a U was up to 1.5 eV too narrow.", "With spin–orbit coupling a gap in r²SCAN+U+rVV10 is usually too narrow, so it needn't be nearer the real one than the gap without.", "r²SCAN+U+rVV10 can choose the wrong magnetic order, or give one to a crystal that really has none."], "caution": "Some of these results are doubtful; see the notes after them.", "values": {"electron_mass_mₑ": 1.2, "electron_masses_by_direction_mₑ": {"in the ab plane": 1.6, "along c": 0.77}, "electron_density_of_states_mass_mₑ": 3.2, "effective_density_of_conduction_states_at_300_K_per_cm3": 1.4e+20, "distance_to_the_next_conduction_band_of_its_spin_eV": 0.03, "hole_mass_mₑ": 3.8, "hole_masses_by_direction_mₑ": {"in the ab plane": 2.9, "along c": 9.6}, "hole_density_of_states_mass_mₑ": 7.6, "effective_density_of_valence_states_at_300_K_per_cm3": 5.2e+20, "distance_to_the_next_valence_band_of_its_spin_eV": 0.01}, "structure": {"cell": {"a": 7.134, "c": 9.014}, "sites": [["Na", "1a", 0, 0, 0], ["Tl", "1b", 0, 0, 0.5], ["Tl", "2d", "1/3", "2/3", 0.1059], ["Mn", "2d", "1/3", "2/3", 0.6878], ["Cl", "2d", "1/3", "2/3", 0.432], ["Cl", "6i", 0.1628, 0.8372, 0.8048]], "relaxed_in": "r²SCAN+U+rVV10 (U = 1.7 eV on Mn)", "starting_structure": "a calculated one from the Alexandria database"}, "ground_state": {"method": "r²SCAN+U+rVV10", "program": "dft", "energy_above_hull_meV_per_atom": 84, "magnetic_order": "antiferromagnetic"}, "notes_on_the_results": {"notes": ["The magnetic cell is twice as large as the crystal's primitive cell. That folds the bands, so the next band can be the same one, brought from another wavevector.", "The remaining notes are on the crystal's structure and ground state.", "The ground state's band edges weren't searched for again with spin–orbit coupling, so its gap with that may be too wide."], "on_the_method": {"known_error": "We have no test on magnets or on bands as narrow as its holes', whose masses depend strongly on the functional and the U, and whose real carriers often hop as small polarons."}}, "run_times": {"this_property": ["r²SCAN+U+rVV10 single point with band energies, 9 runs (28 atoms, 72 k-points, spin-polarised): from 29 s (bands at 2 k-points) to 4.8 min (bands at 246 k-points) on 16 vCPUs (Intel Xeon), summing to 23 min.", "BoltzTraP2, band interpolation and Boltzmann transport (28 atoms, 22 bands, 580 irreducible k-points): 27 s on 4 vCPUs (AMD EPYC).", "Together these used 6.1 vCPU-hours."]}}